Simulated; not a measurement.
{"formula": "KY(TeO3)2", "space_group": "Pnma", "property": "relaxed structure and ground state", "method": {"name": "SCAN", "program": "VASP 6.6.1", "in_general": "The crystal is relaxed with density functional theory in VASP, a plane-wave PAW code, using SCAN, a meta-GGA functional, with spin. DFT starts from a learned potential's guess (PET-MAD or PET-OMat) where that lies near the starting structure, and from the starting structure too where the guess goes far. A few collinear magnetic orders are tried wherever a moment survives, and the relaxation keeps the starting symmetry unless such an order lowers it. All this is at 0 K, for perfectly ordered crystals, without zero-point energy, spin–orbit coupling, a Hubbard U or long-range dispersion forces. VASP gives the energies, forces and stresses, and our own optimiser moves the atoms and the cell, with the stress corrected for the finite cutoff."}, "values": {"volume_Å3_per_atom": 17.36, "density_g_per_cm3": 4.58, "formation_energy_eV_per_atom": -2.067, "band_gap_eV": 3.33, "least_direct_gap_eV": 3.33, "magnetic_order": "none"}, "structure": {"cell": {"a": 13.529, "b": 6.006, "c": 8.545}, "sites": [["K", "4c", 0.1282, 0.25, 0.003], ["Y", "4c", 0.4093, 0.25, 0.787], ["Te", "4c", 0.197, 0.25, 0.5045], ["Te", "4c", 0.4192, 0.25, 0.2207], ["O", "4c", 0.3326, 0.25, 0.5505], ["O", "4c", 0.4804, 0.25, 0.0243], ["O", "8d", 0.0106, 0.5136, 0.8078], ["O", "8d", 0.2015, 0.0106, 0.3655]], "relaxed_in": "SCAN", "starting_structure": "a measured one from the Crystallography Open Database", "before_relaxation": {"space_group": "Pnma", "cell": {"a": 13.563, "b": 5.991, "c": 8.56}, "sites": [["K", "4c", 0.1296, 0.25, 0.0043], ["Y", "4c", 0.409, 0.25, 0.7878], ["Te", "4c", 0.197, 0.25, 0.5042], ["Te", "4c", 0.4202, 0.25, 0.2213], ["O", "4c", 0.3311, 0.25, 0.5528], ["O", "4c", 0.4783, 0.25, 0.0248], ["O", "8d", 0.0104, 0.5127, 0.8066], ["O", "8d", 0.2007, 0.0116, 0.3676]]}}, "measured": ["Measured at 298 K: a = 13.563 Å, b = 5.991 Å and c = 8.560 Å (Kim et al., Inorganic Chemistry, 2014; COD 4341954). The relaxed volume is 0.2% smaller. In the measured cell, the relaxed fractional coordinates put every atom within 0.03 Å of its measured place."], "notes_on_the_results": {"notes": ["Relaxed KY(TeO₃)₂: space group Pnma, 40 atoms in the primitive cell, 17.36 Å³ per atom, 4.58 g/cm³", "Neighbours: K has 10 O (8 at 2.80 to 3.08 and 2 at 3.56 Å) [1 more O at 4.02 Å]. Y has 6 O (1 at 2.24, 2 at 2.25 and 3 at 2.27 Å) [YO₆ octahedron, angles 87 to 94°]. Te1 and Te2 have 3 O at 1.86 to 1.88 Å [TeO₃ trigonal pyramid]. O1 and O3 have 1 Te at 1.86 to 1.88 Å, 1 Y at 2.25 to 2.27 Å and 2 K at 2.80 to 3.08 Å. O2 has 1 Te at 1.87 Å and 1 Y at 2.24 Å. O4 has 1 Te at 1.87 Å, 1 Y at 2.27 Å and 2 K at 3.02 and 3.56 Å. The shortest K–Te distance is 3.68 Å and K–Y 3.86 Å.", "Formation energy: −2.067 eV per atom, from bcc K (space group Im-3m), hcp Y (space group P6_3/mmc, ferromagnetic in SCAN, unlike the real metal), trigonal Te (space group P3_121) and O₂ molecules.", "Magnetism: no moments survive from a start with parallel spins.", "Band gap (SCAN): 3.33 eV, direct, at Γ."]}, "run_times": {"this_calculation": ["The learned potential PET-MAD, first guess at the structure, which DFT may not use (40 atoms): 13 s on 4 vCPUs (AMD EPYC).", "VASP, SCAN single point (40 atoms, 8 k-points, spin-polarised, light settings): 24 min on 4 vCPUs (AMD EPYC).", "VASP, SCAN single point (40 atoms, 36 k-points): 26 min on 16 vCPUs (Intel Xeon).", "The learned potential PET-OMat, finite-difference Hessian to precondition DFT's relaxation (40 atoms): 11 s on 4 vCPUs (Intel Xeon).", "VASP, SCAN relaxation (40 atoms, 8 k-points, 8 steps): 1.9 h on 16 vCPUs (Intel Xeon).", "VASP, SCAN single point with band energies (40 atoms, 18 k-points, bands at 87 k-points): 3.2 h on 16 vCPUs (Intel Xeon).", "Together these used 91 vCPU-hours."]}}